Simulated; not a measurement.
{"formula": "Fe3Ga", "space_group": "Fm-3m", "property": "relaxed structure and ground state", "method": {"name": "r²SCAN+D3", "program": "dft", "in_general": "The crystal is relaxed with density functional theory in a plane-wave PAW code, using r²SCAN+D3, with spin. That is r²SCAN, a meta-GGA functional, with the D3(BJ) correction for dispersion forces. DFT starts from a learned potential's guess (PET-MAD or PET-OMat) where that lies near the starting structure, and from the starting structure too where the guess goes far. A few collinear magnetic orders are tried wherever a moment survives, and the relaxation keeps the starting symmetry unless such an order lowers it. All this is at 0 K, for perfectly ordered crystals, without zero-point energy, spin–orbit coupling or a Hubbard U. D3 adds an attraction between pairs of atoms, whose strength goes by their elements and their numbers of neighbours. It is used with Becke–Johnson damping and without its three-body term. D4 has one, but its pair terms differ too, since they depend on charges and have other fitted numbers. In the binding between layers, chains or molecules, that difference outweighed the triples in about half of 38 crystals that we compared. For some elements the pairs' strength can change abruptly with the number of neighbours, which put steps of up to 75 meV per atom in the energies of their measured crystals as we scaled the cells. Such steps turned up with Cr, Mn, Fe, Co, Ni, Ge, Mo, Tc, Ru, Pd, In, Sn, W, Re, Tl and Pb, though seldom with some of them.", "caveats": ["In our tests, without D3, r²SCAN made most magnetic metals' net moments too large, a few by over half. A weak moment can be several times too large, and even a large one may not be real.", "r²SCAN puts the magnetic metals Cr, Fe and Co too low in energy beside many of their compounds, so one that has been made can seem unstable, most of all where that element is among its competing phases. In our tests, the formation energies of CoSb, Co₂P, Zr₂Co, HfCo₂, FeGe, FeSi and Cr₃Si lay about 0.1 to 0.2 eV per atom above measured ones, but those of Pt's alloys with Cr or Fe (CrPt₃, FePt, FePt₃ and Fe₃Pt) lay about as far below.", "Fe–Ga crystals of this composition are usually body-centred cubic, and only partly ordered. This is their fully ordered form, in Fm-3m, with the same cubic axes."]}, "notes": ["r²SCAN puts the magnetic metals Cr, Fe and Co too low in energy beside many of their compounds, so one that has been made can seem unstable, most of all where that element is among its competing phases. In our tests, the formation energies of CoSb, Co₂P, Zr₂Co, HfCo₂, FeGe, FeSi and Cr₃Si lay about 0.1 to 0.2 eV per atom above measured ones, but those of Pt's alloys with Cr or Fe (CrPt₃, FePt, FePt₃ and Fe₃Pt) lay about as far below.", "In our tests, without D3, r²SCAN made most magnetic metals' net moments too large, a few by over half. A weak moment can be several times too large, and even a large one may not be real.", "The dispersion term of r²SCAN+D3 can change abruptly with an atom's number of neighbours. As we scaled measured crystals' cells, this put steps of up to 43 meV per atom in the energies of some with Fe. We didn't check this crystal or its elements' references for such a step. One could make its cell and energy wrong."], "values": {"volume_Å3_per_atom": 11.98, "density_g_per_cm3": 8.22, "formation_energy_eV_per_atom": -0.077, "band_gap_eV": 0.0, "magnetic_order": "ferromagnetic", "net_spin_moment_μB_per_formula_unit": 7.59, "largest_atomic_spin_moment_μB": 2.68}, "structure": {"cell": {"a": 5.766}, "sites": [["Fe", "4a", 0, 0, 0], ["Fe", "8c", 0.25, 0.25, 0.25], ["Ga", "4b", 0.5, 0.5, 0.5]], "relaxed_in": "r²SCAN+D3", "starting_structure": "a calculated one from the Materials Project", "before_relaxation": {"space_group": "Fm-3m", "cell": {"a": 5.783}, "sites": [["Fe", "4a", 0, 0, 0], ["Fe", "8c", 0.25, 0.25, 0.25], ["Ga", "4b", 0.5, 0.5, 0.5]]}}, "notes_on_the_results": {"notes": ["Relaxed Fe₃Ga: space group Fm-3m, 4 atoms in the primitive cell, 11.98 Å³ per atom, 8.22 g/cm³", "Neighbours: Fe1 has 8 Fe at 2.50 Å and 6 Ga at 2.88 Å. Fe2 has 10 Fe (4 at 2.50 and 6 at 2.88 Å) and 4 Ga at 2.50 Å. Ga has 14 Fe (8 at 2.50 and 6 at 2.88 Å).", "Formation energy: −0.077 eV per atom, from ferromagnetic bcc Fe (space group Im-3m) and α-Ga (space group Cmce).", "Magnetism: ferromagnetic, with a net moment of 7.59 μB per formula unit (μ₀M = 1.845 T). The moments within atomic spheres, whose radii are about 0.4 of each atom's shortest bond and so grow with it, are Fe1 2.64, Fe2 2.68, Ga −0.08 μB.", "This is the lowest state found from nine collinear starts. On the structure relaxed from parallel spins, rougher runs with fewer k-points give the states these energies in meV per Fe, by the share of pairs that are opposed: parallel, 0; 1/4 of Fe1–Fe2 at 2.50 Å and 1/3 of Fe2–Fe2 at 2.88 Å, +100; 1/4 of Fe1–Fe2 at 2.50 Å and half of Fe2–Fe2 at 2.88 Å, +127; all of Fe1–Fe2 at 2.50 Å and none of Fe2–Fe2 at 2.88 Å, +424. With each relaxed and with the full k-points, the best other state of this shape lies 113 meV per Fe higher. One opposed order ends in a cell of another shape, which differs from this one by a strain of up to 12%, and lies 59 meV per Fe above this state. That isn't a coupling of the spins, and isn't counted as one. An order that turns over less often, as with two layers up and two down, or unevenly, as with one spin in four, lies closer to parallel spins, at +59 meV per Fe with the full k-points, but isn't counted as the best other state. The list leaves out further states, from +140 up.", "Band gap (r²SCAN+D3): none, so it is a metal. The density of states at the Fermi level, averaged over about 0.1 eV, is 1.18 per eV per atom. Its spin polarisation is 72%, in favour of the minority spin."]}, "run_times": {"this_calculation": ["r²SCAN+D3 single point, 12 runs: from 5 s (4 atoms, 9×9×9 k-mesh, light settings) to 25 s (8 atoms, 864 k-points, spin-polarised) on 4 vCPUs (Intel Xeon), summing to 2.5 min.", "r²SCAN+D3 single point, 2 runs (16 atoms, spin-polarised): 11 s (216 k-points, light settings) and 14 s (480 k-points) on 16 vCPUs (AMD EPYC).", "r²SCAN+D3 relaxation (4 atoms, 9×9×9 k-mesh, spin-polarised, 6 steps): 14 s on 4 vCPUs (Intel Xeon).", "r²SCAN+D3 relaxation, 6 runs (spin-polarised): from 6 s (4 atoms, 16×16×16 k-mesh, 5 steps) to 29 s (16 atoms, 210 k-points, 10 steps) on 16 vCPUs, summing to 95 s.", "r²SCAN+D3 single point with band energies (4 atoms, 16×16×16 k-mesh, bands at 145 k-points, spin-polarised): 16 s on 4 vCPUs (Intel Xeon).", "s-dftd3, D3 dispersion energies at several volumes (4 atoms): 1 s on 4 vCPUs (AMD EPYC).", "Together these used 44 vCPU-minutes."]}}